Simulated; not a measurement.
{"formula": "Mg8CuGa2", "space_group": "C2/m", "property": "electric field gradients and quadrupole couplings", "method": {"name": "r²SCAN", "program": "dft", "known_error": "In our tests on 74 crystals, 83 quadrupole couplings of various elements lay typically 10% from the measured ones, and within 25% four times in five, though small ones can be far off."}, "notes": ["The gradients are for atoms at rest. Vzz is the tensor's principal value of largest size. A coupling is the size of eQVzz/h, for the isotope's tabulated quadrupole moment Q (Stone, IAEA, INDC(NDS)-0833, 2021). A site's number counts its element's sites in the structure's order."], "caution": "Some of these results are doubtful; see the notes after them.", "structure": {"cell": {"a": 15.579, "b": 4.573, "c": 6.604, "beta": 112.73}, "sites": [["Mg", "4i", 0.0968, 0, 0.4346], ["Mg", "4i", 0.1608, 0, 0.9345], ["Mg", "4i", 0.3092, 0, 0.7285], ["Mg", "4i", 0.4786, 0, 0.2096], ["Cu", "2a", 0, 0, 0], ["Ga", "4i", 0.3212, 0, 0.3193]], "relaxed_in": "r²SCAN", "starting_structure": "a calculated one from the Alexandria database"}, "values": {"sites": {"Mg1": {"Vzz_1e21_V_per_m2": 1.79, "asymmetry": 0.41, "isotope": "25Mg", "quadrupole_coupling_size_MHz": 8.61, "highest_NQR_line_MHz": 2.5}, "Mg2": {"Vzz_1e21_V_per_m2": -0.34, "asymmetry": 0.73, "isotope": "25Mg", "quadrupole_coupling_size_MHz": 1.65, "highest_NQR_line_MHz": 0.455}, "Mg3": {"Vzz_1e21_V_per_m2": -0.56, "asymmetry": 0.18, "isotope": "25Mg", "quadrupole_coupling_size_MHz": 2.67, "highest_NQR_line_MHz": 0.797}, "Mg4": {"Vzz_1e21_V_per_m2": 1.09, "asymmetry": 0.43, "isotope": "25Mg", "quadrupole_coupling_size_MHz": 5.24, "highest_NQR_line_MHz": 1.52}, "Cu": {"Vzz_1e21_V_per_m2": -0.93, "asymmetry": 0.22, "Vzz_axis": "along c", "isotope": "63Cu", "quadrupole_coupling_size_MHz": 4.96, "highest_NQR_line_MHz": 2.5}, "Ga": {"Vzz_1e21_V_per_m2": 2.46, "asymmetry": 0.89, "isotope": "69Ga", "quadrupole_coupling_size_MHz": 10.2, "highest_NQR_line_MHz": 5.71}}}, "ground_state": {"method": "r²SCAN", "program": "dft", "energy_above_hull_meV_per_atom": 45, "magnetic_order": "none"}, "notes_on_the_results": {"notes": ["At Cu, a coarser mesh of k-points changes the gradient by 20%.", "By Löwdin's projections, Cu's d orbitals hold 9.86 electrons, and dxy + dx²−y² − (dxz + dyz)/2 − dz² is +0.01, with z along the axis of Vzz. These counts move charge from anions to cations, so they compare only between sites with like neighbours, and to about 0.03 electron. A positive imbalance makes Vzz more positive, but uneven p orbitals, which aren't counted, often outweigh it.", "At Mg1, Mg2, Mg3, Mg4 and Ga, a coarser mesh of k-points may change the gradient by up to a quarter, or by 0.04 × 10²¹ V/m² where it is small.", "Where the asymmetry is near 1, Vzz's sign and axis say little."]}, "run_times": {"this_property": ["r²SCAN single point with electric field gradients, 2 runs (11 atoms): 12 s (432 k-points) and 18 s (960 k-points) on 16 vCPUs (AMD EPYC).", "r²SCAN single point (11 atoms, 432 k-points): 15 s on 16 vCPUs (AMD EPYC).", "Together these used 12 vCPU-minutes."]}}